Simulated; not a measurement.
{"material": "amorphous Si₀.₈Tm₀.₂O₁.₉ on In₂AsP", "family": "amorphous insulators on silicon, germanium and other cubic channels", "design": {"channel": "In2AsP", "host": "Si", "guest": "Tm", "share": 0.2, "nitrogen": 0}, "what": "one periodic stack of amorphous Si₀.₈Tm₀.₂O₁.₉ and In₂AsP(001), with two interfaces", "formula": "In48Tm12As20O126P20Si48", "method": "A stack is periodic, with two abrupt interfaces on In₂AsP(001), and has no native oxide, interlayer, hydrogen or fixed charge. Both of the channel's faces end in In. The insulator has just enough extra anions to take the electrons of the faces' cut bonds. The channel is an unstrained, ordered cell of eight atoms, and not a random alloy. The insulator was melted and quenched between the faces by the learned potential PET-MAD, with every mass set to 25 u, under restraints that keep the channel whole, its back bonds free of anions, the anions apart and the film unpolarised. Then r²SCAN relaxed it for up to about eight steps at one k-point, with the channel's inner planes held, and lined up the two sides by the potentials at their atoms. The insulator's edges are medians over 6 cells of the glass alone, which PET-MAD quenched and r²SCAN relaxed. They are from PBE0 with 1/ε∞ of exact exchange, in one snapshot of PET-MAD's zero-point and 300 K vibrations. The channel's edges are HSE06's at r²SCAN's lattice, with the valence edge raised as spin–orbit coupling raises r²SCAN's. The code is our DFT code, but for the channel's lattice and spin–orbit shift and the glass's ε∞, which are VASP's.", "check_against_measurements": {"summary": "This method failed its check, against internal photoemission from one group on 12 channels and photoemission from seven groups on silicon. Between channels, a change in the insulator's conduction edge over the channel's valence edge was 0.68 eV off (root mean square), where 0.5 was allowed and predicting no change gives 0.70. A change of insulator was 0.69 eV off for electrons, against 0.64, and 0.87 for holes, against 0.92. Without silica, both were about twice as far off as predicting no change. Against internal photoemission, the conduction edges of insulators other than silica lay 0.5 eV too low on silicon, on average, and 0.5 eV too high on germanium. Barriers for holes were 0.7 eV too high on average, and Al₂O₃'s and HfO₂'s on silicon 0.9 to 2.3 eV too high. Nine of the alloy channels weren't compared, SiGe among them. The channel's gap, which the barrier for electrons subtracts, is unchecked, as are the density, the permittivity and the bonds.", "properties": {}}, "known_limit": "Where our DFT code holds a lanthanide's 4f shell in the core, it uses pslibrary's PAW files with an added f projector. That projector was set by agreement with VASP, so a repeat in VASP isn't wholly independent.", "caveats": ["The potential feels no long-range field, and it sets where the ions near the interface end up, and so the interface's dipole. Melting eight pairs again in r²SCAN moved their mean barriers by up to 0.7 eV, and the standard errors leave that out.", "A stack has a gap if r²SCAN gives it over 0.3 eV at its one k-point. The others are averaged in, and the mean is unsound if they are the majority.", "The learned potential treated Tm as Lu. DFT has Tm with its 4f shell in the core, so the edges leave out any 4f levels.", "By our own rule, a cell is partly crystallised if its cations' strongest Bragg peak is over half a perfect crystal's. Glassy ones have 0.15 to 0.4 of it, and some lie between.", "The hybrid's gaps of these glasses can miss those of real films by about 2 eV either way. Silica's is 9.9 eV against a measured 8.9 (Afanas'ev and Stesmans, 2000)."], "this_stack": {"electron_barrier_ev": 4.37, "hole_barrier_ev": 3.293, "r2scan_gap_at_one_k_point_ev": 1.602}, "mean_of_all_stacks": {"electron_barrier_ev": 4.36, "hole_barrier_ev": 3.303, "percent_with_a_gap": 100.0}, "partly_crystallised": false, "strongest_bragg_peak_of_the_cations": 0.149, "mean_atom_of_the_channel_faces": {"bonds_to_insulator_anions": 2.25, "bonds_to_insulator_cations": 0.25, "bonds_along_the_face": 0.0, "share_with_under_four_bonds": 0.125}, "largest_force_left_ev_angstrom": 0.175, "quench_ps": 14.1, "structure_from_learned_potential": {"lattice_angstrom": [[12.012, 0.0, 0.0], [0.0, 12.012, 0.0], [0.0, 0.0, 34.97]], "sites_fractional": [["In", 0.0428, 0.0345, 0.4333], ["In", 0.2776, 0.2795, 0.453], ["In", 0.9786, 0.4762, 0.417], ["In", 0.2751, 0.7799, 0.4193], ["In", 0.491, 0.0002, 0.4162], ["In", 0.757, 0.2671, 0.4238], ["In", 0.5036, 0.4984, 0.4193], ["In", 0.7267, 0.7708, 0.4208], ["P", 0.1375, 0.368, 0.3907], ["As", 0.3626, 0.1527, 0.3905], ["P", 0.1277, 0.8917, 0.3867], ["As", 0.3736, 0.6259, 0.3804], ["P", 0.6289, 0.3758, 0.3805], ["As", 0.8875, 0.1291, 0.3884], ["P", 0.6257, 0.8896, 0.3751], ["As", 0.8734, 0.6384, 0.3862], ["In", 0.0111, 0.2544, 0.3436], ["In", 0.2533, 0.0129, 0.3436], ["In", 0.0101, 0.7573, 0.3434], ["In", 0.2398, 0.4952, 0.3429], ["In", 0.5007, 0.2468, 0.3422], ["In", 0.7599, 0.0131, 0.3411], ["In", 0.5057, 0.7516, 0.3402], ["In", 0.7515, 0.5075, 0.3413], ["P", 0.125, 0.125, 0.3005], ["As", 0.375, 0.375, 0.3005], ["P", 0.125, 0.625, 0.3005], ["As", 0.375, 0.875, 0.3005], ["P", 0.625, 0.125, 0.3005], ["As", 0.875, 0.375, 0.3005], ["P", 0.625, 0.625, 0.3005], ["As", 0.875, 0.875, 0.3005], ["In", 0.004, 0.0, 0.2576], ["In", 0.246, 0.25, 0.2576], ["In", 0.004, 0.5, 0.2576], ["In", 0.246, 0.75, 0.2576], ["In", 0.504, 0.0, 0.2576], ["In", 0.746, 0.25, 0.2576], ["In", 0.504, 0.5, 0.2576], ["In", 0.746, 0.75, 0.2576], ["P", 0.125, 0.375, 0.2147], ["As", 0.375, 0.125, 0.2147], ["P", 0.125, 0.875, 0.2147], ["As", 0.375, 0.625, 0.2147], ["P", 0.625, 0.375, 0.2147], ["As", 0.875, 0.125, 0.2147], ["P", 0.625, 0.875, 0.2147], ["As", 0.875, 0.625, 0.2147], ["In", 0.004, 0.25, 0.1717], ["In", 0.246, 0.0, 0.1717], ["In", 0.004, 0.75, 0.1717], ["In", 0.246, 0.5, 0.1717], ["In", 0.504, 0.25, 0.1717], ["In", 0.746, 0.0, 0.1717], ["In", 0.504, 0.75, 0.1717], ["In", 0.746, 0.5, 0.1717], ["P", 0.125, 0.125, 0.1288], ["As", 0.375, 0.375, 0.1288], ["P", 0.125, 0.625, 0.1288], ["As", 0.375, 0.875, 0.1288], ["P", 0.625, 0.125, 0.1288], ["As", 0.875, 0.375, 0.1288], ["P", 0.625, 0.625, 0.1288], ["As", 0.875, 0.875, 0.1288], ["In", 0.0047, 0.0011, 0.0843], ["In", 0.2388, 0.2524, 0.0863], ["In", 0.9958, 0.5079, 0.0862], ["In", 0.2384, 0.7595, 0.0871], ["In", 0.4977, 0.004, 0.0871], ["In", 0.7472, 0.2508, 0.0878], ["In", 0.5034, 0.501, 0.0884], ["In", 0.752, 0.7451, 0.086], ["P", 0.113, 0.3748, 0.0434], ["As", 0.3586, 0.1187, 0.0449], ["P", 0.138, 0.8914, 0.0419], ["As", 0.3734, 0.6283, 0.0477], ["P", 0.6375, 0.3903, 0.0465], ["As", 0.8712, 0.1337, 0.0411], ["P", 0.6284, 0.882, 0.0455], ["As", 0.8919, 0.6449, 0.0412], ["In", 0.9592, 0.295, 0.9996], ["In", 0.2522, 0.0093, 0.9852], ["In", 0.0559, 0.7611, 0.9919], ["In", 0.2159, 0.5293, 0.0104], ["In", 0.511, 0.2483, 0.0211], ["In", 0.7302, 0.0168, 0.001], ["In", 0.5168, 0.7479, 0.0084], ["In", 0.7618, 0.5182, 0.0023], ["O", 0.5651, 0.1257, 0.9108], ["O", 0.6618, 0.629, 0.5241], ["O", 0.9139, 0.7693, 0.9578], ["O", 0.1757, 0.1383, 0.6913], ["O", 0.8095, 0.3449, 0.6803], ["Tm", 0.867, 0.0605, 0.5582], ["O", 0.7282, 0.0052, 0.5837], ["O", 0.3574, 0.1865, 0.7903], ["O", 0.4015, 0.0346, 0.9544], ["O", 0.8306, 0.4689, 0.8128], ["Si", 0.3649, 0.5959, 0.7205], ["O", 0.2504, 0.6947, 0.8217], ["O", 0.9677, 0.2221, 0.6985], ["Si", 0.1938, 0.4915, 0.6001], ["Si", 0.0812, 0.9498, 0.6247], ["Si", 0.5951, 0.5961, 0.4858], ["Si", 0.2899, 0.1891, 0.8287], ["O", 0.6242, 0.658, 0.4461], ["Si", 0.4977, 0.1912, 0.6448], ["Si", 0.8832, 0.8821, 0.933], ["O", 0.7944, 0.9647, 0.9517], ["O", 0.4896, 0.5334, 0.6356], ["Si", 0.6101, 0.2276, 0.8837], ["Si", 0.058, 0.1431, 0.8537], ["O", 0.7891, 0.0305, 0.8565], ["Tm", 0.206, 0.2021, 0.5861], ["Tm", 0.568, 0.3241, 0.5082], ["O", 0.2068, 0.4573, 0.8596], ["O", 0.6483, 0.684, 0.6607], ["Si", 0.368, 0.5117, 0.4956], ["Si", 0.7494, 0.1429, 0.7684], ["O", 0.8618, 0.885, 0.7159], ["Si", 0.0806, 0.9346, 0.8073], ["O", 0.2163, 0.9449, 0.8102], ["O", 0.4929, 0.6098, 0.7072], ["O", 0.4522, 0.6941, 0.958], ["Si", 0.8143, 0.1571, 0.8502], ["O", 0.462, 0.2759, 0.6127], ["Si", 0.9321, 0.4672, 0.7824], ["O", 0.0986, 0.5404, 0.7144], ["O", 0.9945, 0.9831, 0.5919], ["O", 0.1098, 0.6972, 0.7674], ["O", 0.577, 0.3434, 0.9052], ["O", 0.9655, 0.0036, 0.4829], ["Tm", 0.4313, 0.8516, 0.4957], ["O", 0.7814, 0.2041, 0.8089], ["Si", 0.3695, 0.6559, 0.8047], ["Si", 0.2702, 0.3706, 0.8874], ["O", 0.7988, 0.5145, 0.8884], ["O", 0.1925, 0.3183, 0.9206], ["O", 0.9582, 0.261, 0.4945], ["O", 0.8772, 0.8825, 0.5333], ["Si", 0.9486, 0.5166, 0.5622], ["Si", 0.6907, 0.0235, 0.6271], ["O", 0.4515, 0.2577, 0.958], ["O", 0.669, 0.8996, 0.6457], ["O", 0.5914, 0.1208, 0.9856], ["Si", 0.8884, 0.9323, 0.7584], ["Si", 0.0786, 0.4814, 0.8488], ["Tm", 0.4492, 0.43, 0.5902], ["O", 0.5606, 0.5852, 0.904], ["O", 0.1246, 0.825, 0.6144], ["Tm", 0.2532, 0.7917, 0.6604], ["O", 0.18, 0.8703, 0.9576], ["Tm", 0.7515, 0.8622, 0.842], ["O", 0.5671, 0.2125, 0.8421], ["O", 0.7638, 0.0366, 0.5024], ["Si", 0.3732, 0.6896, 0.5827], ["O", 0.7669, 0.3493, 0.5196], ["O", 0.5661, 0.8226, 0.5323], ["O", 0.5815, 0.9864, 0.4661], ["O", 0.1048, 0.7291, 0.5292], ["Si", 0.1852, 0.4773, 0.6869], ["Si", 0.7735, 0.5519, 0.8441], ["O", 0.6951, 0.7427, 0.5908], ["O", 0.1121, 0.134, 0.8955], ["Si", 0.1161, 0.871, 0.9159], ["O", 0.2868, 0.6946, 0.7065], ["O", 0.0567, 0.6142, 0.8405], ["O", 0.646, 0.629, 0.9773], ["Tm", 0.8738, 0.3639, 0.909], ["O", 0.6482, 0.4761, 0.6813], ["O", 0.1623, 0.1481, 0.9705], ["O", 0.0912, 0.1699, 0.5426], ["O", 0.1892, 0.0409, 0.6266], ["Si", 0.8825, 0.3724, 0.4975], ["O", 0.7492, 0.2358, 0.8839], ["Si", 0.2667, 0.0637, 0.668], ["O", 0.7153, 0.3358, 0.621], ["Si", 0.2826, 0.9503, 0.8515], ["O", 0.8196, 0.2261, 0.5746], ["O", 0.6588, 0.2014, 0.4669], ["Si", 0.0901, 0.2264, 0.5009], ["Si", 0.5504, 0.6148, 0.8594], ["O", 0.1977, 0.9318, 0.8858], ["Si", 0.8693, 0.2956, 0.7188], ["O", 0.8431, 0.3994, 0.9696], ["O", 0.0019, 0.945, 0.9234], ["O", 0.0257, 0.9367, 0.7655], ["O", 0.0045, 0.4596, 0.8859], ["O", 0.4984, 0.6479, 0.5713], ["O", 0.5102, 0.4693, 0.9637], ["Si", 0.1197, 0.7048, 0.8132], ["O", 0.1349, 0.1532, 0.4627], ["O", 0.3762, 0.1394, 0.6603], ["O", 0.1074, 0.6056, 0.9779], ["O", 0.6176, 0.3797, 0.5628], ["O", 0.146, 0.3504, 0.687], ["Si", 0.4758, 0.3739, 0.9333], ["O", 0.8382, 0.823, 0.8942], ["O", 0.9248, 0.3762, 0.7491], ["O", 0.2539, 0.3727, 0.5965], ["Si", 0.9303, 0.8315, 0.6813], ["O", 0.1742, 0.532, 0.6443], ["O", 0.0756, 0.4912, 0.578], ["Si", 0.4985, 0.1224, 0.9506], ["Tm", 0.5058, 0.0997, 0.8047], ["O", 0.1733, 0.3316, 0.4965], ["O", 0.8213, 0.8515, 0.4579], ["Tm", 0.9929, 0.7918, 0.5673], ["Si", 0.8552, 0.9316, 0.4913], ["Si", 0.6091, 0.7186, 0.556], ["O", 0.3648, 0.4427, 0.4545], ["O", 0.3861, 0.8668, 0.8572], ["O", 0.5792, 0.7496, 0.8556], ["Si", 0.1182, 0.2105, 0.9333], ["O", 0.3701, 0.7638, 0.6195], ["O", 0.3721, 0.0085, 0.5026], ["O", 0.3246, 0.7522, 0.5437], ["O", 0.023, 0.0269, 0.8345], ["O", 0.8552, 0.4355, 0.5819], ["Si", 0.7135, 0.7767, 0.6359], ["O", 0.5712, 0.0864, 0.6314], ["O", 0.4579, 0.618, 0.4889], ["Tm", 0.8727, 0.2341, 0.6335], ["O", 0.3285, 0.2815, 0.86], ["O", 0.8554, 0.3987, 0.4514], ["Si", 0.2251, 0.705, 0.5143], ["O", 0.0419, 0.4302, 0.8076], ["O", 0.3358, 0.0742, 0.851], ["O", 0.2592, 0.778, 0.4775], ["O", 0.2871, 0.9434, 0.684], ["O", 0.7894, 0.094, 0.6481], ["O", 0.9405, 0.2108, 0.8594], ["O", 0.3621, 0.5816, 0.7671], ["O", 0.6408, 0.5451, 0.8358], ["O", 0.9941, 0.2593, 0.9426], ["O", 0.0841, 0.7475, 0.9043], ["O", 0.8498, 0.7827, 0.6471], ["Si", 0.6405, 0.0826, 0.4901], ["O", 0.9477, 0.4772, 0.5163], ["O", 0.4218, 0.4315, 0.5273], ["Si", 0.0905, 0.2333, 0.6773], ["O", 0.0026, 0.7288, 0.7005], ["O", 0.8516, 0.0604, 0.7596], ["O", 0.828, 0.8616, 0.7904], ["O", 0.0573, 0.228, 0.6323], ["O", 0.9349, 0.5856, 0.7596], ["O", 0.0175, 0.9273, 0.6657], ["O", 0.2514, 0.5735, 0.5048], ["O", 0.0565, 0.8154, 0.8273], ["O", 0.9177, 0.6413, 0.5708], ["O", 0.4301, 0.5928, 0.8406], ["O", 0.4463, 0.7655, 0.7959], ["O", 0.6004, 0.4656, 0.4725], ["O", 0.5796, 0.2639, 0.6749], ["O", 0.295, 0.5756, 0.585], ["O", 0.3108, 0.4814, 0.7029], ["Si", 0.4128, 0.1251, 0.5185], ["Si", 0.4946, 0.8346, 0.8322], ["Si", 0.0344, 0.6414, 0.7342], ["O", 0.6276, 0.0959, 0.7654], ["O", 0.415, 0.2241, 0.4854], ["Tm", 0.9339, 0.6676, 0.8927], ["Si", 0.6751, 0.3555, 0.6648], ["O", 0.1532, 0.1974, 0.8265], ["O", 0.3704, 0.4263, 0.9117], ["O", 0.5732, 0.9374, 0.8238], ["O", 0.4218, 0.8543, 0.4337], ["Si", 0.5655, 0.5788, 0.6694], ["O", 0.763, 0.2387, 0.7368], ["Si", 0.7502, 0.3483, 0.5719], ["O", 0.5567, 0.1272, 0.5247], ["O", 0.821, 0.6768, 0.8424], ["O", 0.347, 0.1633, 0.5554], ["Si", 0.5411, 0.5975, 0.9491]]}, "structure_after_r2scan": {"lattice_angstrom": [[12.012, 0.0, 0.0], [0.0, 12.012, 0.0], [0.0, 0.0, 34.97]], "sites_fractional": [["In", 0.0493, 0.0224, 0.4372], ["In", 0.2814, 0.2675, 0.4504], ["In", 0.9781, 0.4772, 0.4176], ["In", 0.2743, 0.7648, 0.4202], ["In", 0.4739, 0.9862, 0.4246], ["In", 0.7711, 0.2612, 0.4212], ["In", 0.5089, 0.485, 0.419], ["In", 0.6976, 0.8116, 0.432], ["P", 0.1349, 0.3645, 0.3909], ["As", 0.365, 0.1436, 0.3913], ["P", 0.1297, 0.884, 0.388], ["As", 0.3753, 0.6133, 0.3813], ["P", 0.6376, 0.3694, 0.3794], ["As", 0.8959, 0.1153, 0.389], ["P", 0.6103, 0.8918, 0.375], ["As", 0.8624, 0.6429, 0.3929], ["In", 0.0095, 0.2518, 0.3443], ["In", 0.2501, 0.0079, 0.3442], ["In", 0.0008, 0.7471, 0.3461], ["In", 0.2355, 0.4907, 0.3429], ["In", 0.5006, 0.2438, 0.3428], ["In", 0.7554, 0.0072, 0.3425], ["In", 0.5015, 0.7453, 0.3412], ["In", 0.7581, 0.5135, 0.3429], ["P", 0.125, 0.125, 0.3005], ["As", 0.375, 0.375, 0.3005], ["P", 0.125, 0.625, 0.3005], ["As", 0.375, 0.875, 0.3005], ["P", 0.625, 0.125, 0.3005], ["As", 0.875, 0.375, 0.3005], ["P", 0.625, 0.625, 0.3005], ["As", 0.875, 0.875, 0.3005], ["In", 0.004, 0.0, 0.2576], ["In", 0.246, 0.25, 0.2576], ["In", 0.004, 0.5, 0.2576], ["In", 0.246, 0.75, 0.2576], ["In", 0.504, 0.0, 0.2576], ["In", 0.746, 0.25, 0.2576], ["In", 0.504, 0.5, 0.2576], ["In", 0.746, 0.75, 0.2576], ["P", 0.125, 0.375, 0.2147], ["As", 0.375, 0.125, 0.2147], ["P", 0.125, 0.875, 0.2147], ["As", 0.375, 0.625, 0.2147], ["P", 0.625, 0.375, 0.2147], ["As", 0.875, 0.125, 0.2147], ["P", 0.625, 0.875, 0.2147], ["As", 0.875, 0.625, 0.2147], ["In", 0.004, 0.25, 0.1717], ["In", 0.246, 0.0, 0.1717], ["In", 0.004, 0.75, 0.1717], ["In", 0.246, 0.5, 0.1717], ["In", 0.504, 0.25, 0.1717], ["In", 0.746, 0.0, 0.1717], ["In", 0.504, 0.75, 0.1717], ["In", 0.746, 0.5, 0.1717], ["P", 0.125, 0.125, 0.1288], ["As", 0.375, 0.375, 0.1288], ["P", 0.125, 0.625, 0.1288], ["As", 0.375, 0.875, 0.1288], ["P", 0.625, 0.125, 0.1288], ["As", 0.875, 0.375, 0.1288], ["P", 0.625, 0.625, 0.1288], ["As", 0.875, 0.875, 0.1288], ["In", 0.0036, 0.0022, 0.0841], ["In", 0.2397, 0.2511, 0.0862], ["In", 0.9968, 0.5059, 0.0857], ["In", 0.2414, 0.7563, 0.0872], ["In", 0.4979, 0.0035, 0.0863], ["In", 0.7495, 0.2465, 0.0869], ["In", 0.504, 0.5003, 0.0879], ["In", 0.7519, 0.7438, 0.0851], ["P", 0.1112, 0.3707, 0.0423], ["As", 0.3554, 0.1159, 0.0442], ["P", 0.1392, 0.8898, 0.0433], ["As", 0.3739, 0.6262, 0.0461], ["P", 0.6353, 0.3841, 0.0459], ["As", 0.8684, 0.1277, 0.0386], ["P", 0.626, 0.8785, 0.0438], ["As", 0.8901, 0.6397, 0.0404], ["In", 0.9565, 0.2914, 0.998], ["In", 0.2413, 0.0036, 0.9859], ["In", 0.0477, 0.7643, 0.9934], ["In", 0.214, 0.5275, 0.0101], ["In", 0.5058, 0.2457, 0.0189], ["In", 0.726, 0.0094, 0.9977], ["In", 0.5161, 0.7432, 0.0055], ["In", 0.7605, 0.5078, 0.0024], ["O", 0.5466, 0.1111, 0.909], ["O", 0.6538, 0.5997, 0.5301], ["O", 0.8954, 0.8132, 0.9732], ["O", 0.1603, 0.1057, 0.6956], ["O", 0.7858, 0.2776, 0.683], ["Tm", 0.8153, 0.0115, 0.568], ["O", 0.6631, 0.9543, 0.5841], ["O", 0.3406, 0.1695, 0.7894], ["O", 0.3915, 0.0227, 0.9558], ["O", 0.8146, 0.4622, 0.805], ["Si", 0.3644, 0.5646, 0.7232], ["O", 0.2436, 0.6819, 0.8222], ["O", 0.9621, 0.1959, 0.7089], ["Si", 0.1946, 0.4573, 0.6028], ["Si", 0.0636, 0.9284, 0.6246], ["Si", 0.598, 0.5885, 0.4883], ["Si", 0.2762, 0.1749, 0.8285], ["O", 0.6376, 0.6689, 0.4549], ["Si", 0.477, 0.1598, 0.6443], ["Si", 0.8651, 0.8791, 0.9339], ["O", 0.7702, 0.9699, 0.9447], ["O", 0.4979, 0.4903, 0.6383], ["Si", 0.5953, 0.2094, 0.8815], ["Si", 0.0487, 0.1274, 0.855], ["O", 0.7894, 0.9967, 0.8691], ["Tm", 0.253, 0.1655, 0.588], ["Tm", 0.5757, 0.3116, 0.5046], ["O", 0.197, 0.4394, 0.8544], ["O", 0.6501, 0.6443, 0.6644], ["Si", 0.3716, 0.4954, 0.4955], ["Si", 0.7382, 0.1149, 0.7679], ["O", 0.8605, 0.8358, 0.7195], ["Si", 0.0682, 0.9199, 0.8066], ["O", 0.2043, 0.927, 0.8086], ["O", 0.4932, 0.5709, 0.7102], ["O", 0.4509, 0.6822, 0.9557], ["Si", 0.8061, 0.1197, 0.8558], ["O", 0.4457, 0.2294, 0.6069], ["Si", 0.9196, 0.4632, 0.7762], ["O", 0.1007, 0.5183, 0.7167], ["O", 0.9742, 0.9596, 0.5927], ["O", 0.1121, 0.687, 0.7657], ["O", 0.5642, 0.3278, 0.9019], ["O", 0.9939, 0.9757, 0.4891], ["Tm", 0.4218, 0.8152, 0.4982], ["O", 0.7747, 0.1316, 0.8121], ["Si", 0.3626, 0.6389, 0.8062], ["Si", 0.2616, 0.3589, 0.8844], ["O", 0.791, 0.4937, 0.8818], ["O", 0.1822, 0.3089, 0.9174], ["O", 0.9721, 0.2417, 0.5003], ["O", 0.8654, 0.8559, 0.5338], ["Si", 0.9491, 0.4836, 0.5665], ["Si", 0.6586, 0.9792, 0.629], ["O", 0.4384, 0.2474, 0.9558], ["O", 0.6569, 0.861, 0.6522], ["O", 0.5828, 0.1157, 0.984], ["Si", 0.875, 0.9132, 0.7574], ["Si", 0.0685, 0.4626, 0.8437], ["Tm", 0.4508, 0.4007, 0.59], ["O", 0.5635, 0.5681, 0.9035], ["O", 0.106, 0.8027, 0.6149], ["Tm", 0.2279, 0.7608, 0.6648], ["O", 0.1594, 0.8718, 0.9567], ["Tm", 0.7401, 0.8415, 0.846], ["O", 0.5566, 0.193, 0.8393], ["O", 0.7826, 0.0271, 0.5033], ["Si", 0.3595, 0.6642, 0.5856], ["O", 0.7711, 0.3267, 0.5201], ["O", 0.5598, 0.7928, 0.5335], ["O", 0.6225, 0.9709, 0.458], ["O", 0.0949, 0.696, 0.5299], ["Si", 0.184, 0.445, 0.6907], ["Si", 0.7607, 0.5379, 0.8389], ["O", 0.688, 0.7153, 0.5947], ["O", 0.1065, 0.117, 0.8963], ["Si", 0.096, 0.8602, 0.9154], ["O", 0.2911, 0.6647, 0.7077], ["O", 0.0503, 0.5982, 0.8378], ["O", 0.6412, 0.6141, 0.9771], ["Tm", 0.8629, 0.3441, 0.906], ["O", 0.6522, 0.4379, 0.6858], ["O", 0.1575, 0.1465, 0.9706], ["O", 0.1353, 0.1688, 0.5448], ["O", 0.1733, 0.0151, 0.6277], ["Si", 0.8915, 0.3496, 0.4998], ["O", 0.7346, 0.2115, 0.8832], ["Si", 0.2458, 0.0345, 0.6695], ["O", 0.7077, 0.3088, 0.6218], ["Si", 0.2683, 0.9334, 0.8504], ["O", 0.8002, 0.1894, 0.5742], ["O", 0.6734, 0.1907, 0.4636], ["Si", 0.1077, 0.218, 0.5035], ["Si", 0.5423, 0.6015, 0.8599], ["O", 0.1815, 0.9049, 0.8831], ["Si", 0.8592, 0.2732, 0.7225], ["O", 0.8398, 0.394, 0.9666], ["O", 0.9819, 0.935, 0.9176], ["O", 0.0109, 0.927, 0.7652], ["O", 0.9943, 0.438, 0.8805], ["O", 0.488, 0.6285, 0.5767], ["O", 0.5016, 0.4551, 0.9616], ["Si", 0.1144, 0.6916, 0.8117], ["O", 0.1458, 0.1398, 0.4651], ["O", 0.3485, 0.1173, 0.657], ["O", 0.0992, 0.6069, 0.9813], ["O", 0.6148, 0.3484, 0.562], ["O", 0.1403, 0.32, 0.6927], ["Si", 0.4648, 0.3618, 0.9306], ["O", 0.8236, 0.7887, 0.9012], ["O", 0.9104, 0.3859, 0.7389], ["O", 0.2628, 0.3434, 0.5979], ["Si", 0.928, 0.8042, 0.6817], ["O", 0.1766, 0.495, 0.6473], ["O", 0.0756, 0.4568, 0.5819], ["Si", 0.4865, 0.1122, 0.9501], ["Tm", 0.492, 0.0824, 0.8009], ["O", 0.1799, 0.3279, 0.4928], ["O", 0.8436, 0.8548, 0.4552], ["Tm", 0.9828, 0.7617, 0.5682], ["Si", 0.8742, 0.9196, 0.4934], ["Si", 0.6007, 0.6927, 0.5602], ["O", 0.3737, 0.4281, 0.4543], ["O", 0.3763, 0.8558, 0.8557], ["O", 0.5682, 0.7374, 0.8571], ["Si", 0.1115, 0.2014, 0.9324], ["O", 0.3446, 0.7363, 0.6225], ["O", 0.4073, 0.9905, 0.4854], ["O", 0.3137, 0.7263, 0.5458], ["O", 0.0155, 0.0127, 0.8346], ["O", 0.8586, 0.3941, 0.5843], ["Si", 0.7079, 0.7417, 0.6402], ["O", 0.5479, 0.0469, 0.6413], ["O", 0.458, 0.6063, 0.4898], ["Tm", 0.8623, 0.1981, 0.6325], ["O", 0.322, 0.2666, 0.8588], ["O", 0.8695, 0.3783, 0.4537], ["Si", 0.2164, 0.6793, 0.5149], ["O", 0.0266, 0.4192, 0.8018], ["O", 0.3153, 0.0594, 0.8513], ["O", 0.2498, 0.7585, 0.4791], ["O", 0.2737, 0.9157, 0.6854], ["O", 0.7763, 0.0467, 0.6363], ["O", 0.9275, 0.1885, 0.8621], ["O", 0.3575, 0.5584, 0.7701], ["O", 0.6274, 0.5363, 0.8325], ["O", 0.9867, 0.249, 0.941], ["O", 0.0593, 0.7332, 0.9094], ["O", 0.8449, 0.7527, 0.649], ["Si", 0.6644, 0.0703, 0.4853], ["O", 0.9488, 0.4566, 0.52], ["O", 0.4287, 0.4177, 0.5272], ["Si", 0.0772, 0.2056, 0.6835], ["O", 0.0222, 0.7101, 0.6958], ["O", 0.8253, 0.0337, 0.7463], ["O", 0.8155, 0.8642, 0.794], ["O", 0.0387, 0.2011, 0.6396], ["O", 0.9319, 0.5862, 0.7568], ["O", 0.0024, 0.9098, 0.6665], ["O", 0.2521, 0.5519, 0.5043], ["O", 0.0445, 0.7985, 0.8258], ["O", 0.9163, 0.6071, 0.577], ["O", 0.419, 0.5802, 0.8437], ["O", 0.4407, 0.747, 0.7964], ["O", 0.6061, 0.4615, 0.4713], ["O", 0.5536, 0.2415, 0.6722], ["O", 0.2901, 0.5457, 0.5865], ["O", 0.3087, 0.4488, 0.7074], ["Si", 0.4322, 0.0979, 0.5119], ["Si", 0.486, 0.821, 0.832], ["Si", 0.0402, 0.6267, 0.7326], ["O", 0.6121, 0.0861, 0.7602], ["O", 0.4208, 0.212, 0.4864], ["Tm", 0.9251, 0.6446, 0.8869], ["Si", 0.6625, 0.3196, 0.6651], ["O", 0.1392, 0.1895, 0.8279], ["O", 0.3605, 0.4173, 0.9088], ["O", 0.5657, 0.9228, 0.8229], ["O", 0.4297, 0.8233, 0.4362], ["Si", 0.5681, 0.539, 0.6732], ["O", 0.768, 0.238, 0.7526], ["Si", 0.7468, 0.3171, 0.5713], ["O", 0.5734, 0.1046, 0.5185], ["O", 0.8093, 0.6636, 0.8392], ["O", 0.3664, 0.0925, 0.5507], ["Si", 0.5378, 0.583, 0.9484]]}, "definitions": "The barrier for holes is the channel's valence edge less the insulator's, and that for electrons is the insulator's conduction edge less the channel's. By our own rule, the glass's valence edge passes over one filled level for every 20 anions, which in oxides usually puts it 0.2 to 0.7 eV under the highest, and with nitrogen can put it further. Its conduction edge passes over up to as many empty levels that are spread over fewer than ten atoms.", "run_times": ["r²SCAN and HSE06 on the channel's crystal in our DFT code (8 atoms): 118 s on 16 vCPUs (AMD EPYC).", "melt, quench and vibrations of the glass with PET-MAD, 6 runs (116 atoms): 1,670 to 2,416 s each on 4 vCPUs (AMD EPYC, Intel Xeon).", "r²SCAN relaxation of the glass in our DFT code, 6 runs (116 atoms): 146 to 759 s each on 16 vCPUs (AMD EPYC, Intel Xeon).", "levels of the glass in our DFT code, once with HSE06 and twice with dielectric-dependent PBE0, 6 runs (116 atoms): 254 to 1,258 s each on 16 vCPUs (AMD EPYC, Intel Xeon).", "melt and quench of the insulator on the channel with PET-MAD, 10 runs (274 atoms): 614 to 1,724 s each on 16 vCPUs (AMD EPYC, Intel Xeon).", "r²SCAN relaxation of the stack in our DFT code, 10 runs (274 atoms): 317 to 895 s each on 16 vCPUs (AMD EPYC, Intel Xeon)."]}